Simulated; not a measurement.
{"formula": "Sr5CaTe6", "space_group": "C2/m", "property": "band gap under pressure", "method": {"name": "r²SCAN+rVV10, from cells of slightly less and more volume with the shape and atoms relaxed, at 0 K", "program": "dft", "known_error": "In our tests of r²SCAN on nine mostly stiff crystals without moments, the gap's dE/d ln V was on average 1.0 eV from the measured one and its dE/dP 7 meV per GPa, though a soft crystal's error per GPa can be many times that."}, "notes": ["The slopes leave out spin–orbit coupling, which can change them.", "The remaining notes are on the crystal's structure and ground state.", "The gap in r²SCAN+rVV10 is typically 20 to 30% too narrow, by our tests.", "With spin–orbit coupling a gap in r²SCAN+rVV10 is usually too narrow, so it needn't be nearer the real one than the gap without."], "structure": {"cell": {"a": 8.102, "b": 14.033, "c": 8.101, "beta": 109.48}, "sites": [["Sr", "2a", 0, 0, 0], ["Sr", "4g", 0, 0.3318, 0], ["Sr", "4h", 0, 0.1662, 0.5], ["Ca", "2d", 0, 0.5, 0.5], ["Te", "4i", 0.2561, 0, 0.7462], ["Te", "8j", 0.2449, 0.3368, 0.7455]], "relaxed_in": "r²SCAN+rVV10", "starting_structure": "a calculated one from the Alexandria database"}, "values": {"gap_slope_with_pressure_meV_per_GPa": -68.7, "gap_slope_with_log_volume_eV": 2.56, "least_direct_gap_slope_with_log_volume_eV": 1.59, "hydrostatic_bulk_modulus_GPa": 37.3}, "ground_state": {"method": "r²SCAN+rVV10", "program": "dft", "energy_above_hull_meV_per_atom": 6, "band_gap_eV": 2.05, "band_gap_with_spin_orbit_eV": 1.77, "magnetic_order": "none"}, "notes_on_the_results": {"notes": ["With 2% less and more volume (steps of 0.02 in ln V), and the shape and atoms relaxed, the pressure changes by +0.78 and −0.72 GPa, which is a bulk modulus of 37.3 GPa. Each 1% of volume changes a by 0.33%, b by 0.34% and c by 0.33%, and the angles too.", "The r²SCAN+rVV10 gap changes by −53 meV when squeezed and by +50 meV when stretched, so dE/d ln V is 2.56 eV and dE/dP is −68.7 meV per GPa.", "The least direct gap changes by −33 meV when squeezed and by +31 meV when stretched, so its dE/d ln V is 1.59 eV and its dE/dP is −42.6 meV per GPa."]}, "run_times": {"this_property": ["r²SCAN+rVV10 relaxation in a fixed cell, 7 runs (12 atoms, 96 k-points): from 11 s (1 step) to 19 s (2 steps) on 16 vCPUs (AMD EPYC), summing to 1.8 min.", "r²SCAN+rVV10 single point with band energies, 3 runs (12 atoms, 3×3×3 k-mesh): from 9 s (bands at 31 k-points) to 14 s (bands at 49 k-points) on 16 vCPUs (AMD EPYC), summing to 34 s.", "Together these used 38 vCPU-minutes."]}}